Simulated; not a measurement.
{"formula": "Y6PtSe5", "space_group": "C2/m", "property": "plasma frequency and Fermi velocity", "method": {"name": "r²SCAN", "program": "The DFT code and BoltzTraP2 26.3.1", "known_error": "In our tests on 28 metals, its plasma frequencies missed the measured ones by 13% in the median and were mostly too high, most of all in the magnets Fe and FeSn, at 1.7 and 2.6 times the measured."}, "notes": ["BoltzTraP2 interpolated the bands from 4578 irreducible k-points. The sums over the Fermi surface are at 300 K, without spin–orbit coupling. The plasma frequency is Drude's, unscreened. All electrons are taken to have one mean free path λ, which isn't calculated. Correlations that make electrons heavier are left out."], "structure": {"cell": {"a": 7.13, "b": 12.326, "c": 7.107, "beta": 109.58}, "sites": [["Y", "4i", 0.2369, 0, 0.7583], ["Y", "8j", 0.2368, 0.1586, 0.2378], ["Pt", "2a", 0, 0, 0], ["Se", "2d", 0, 0.5, 0.5], ["Se", "4g", 0, 0.3343, 0], ["Se", "4h", 0, 0.1751, 0.5]], "relaxed_in": "r²SCAN", "starting_structure": "a calculated one from the Alexandria database"}, "values": {"plasma_frequency_eV": 1.52, "rms_fermi_velocity_1e5_m_per_s": 2.98, "resistivity_times_mean_free_path_1e-16_ohm_m2": 67.2, "lowest_plasma_frequency_eV": 1.42, "highest_plasma_frequency_eV": 1.67, "resistivity_times_mean_free_path_along_best_axis_1e-16_ohm_m2": 55.7, "resistivity_times_mean_free_path_along_worst_axis_1e-16_ohm_m2": 78.5}, "ground_state": {"method": "r²SCAN", "program": "dft", "energy_above_hull_meV_per_atom": 0, "magnetic_order": "none"}, "notes_on_the_results": {"notes": ["The plasma frequency is 1.67 eV at 18° from the normal to the bc plane, 1.48 along b and 1.42 at 18° from c, with a root mean square of 1.52. On their own k-mesh, these sums have 0.25 states per eV and atom at the Fermi level.", "The resistivity times λ is 55.7 × 10⁻¹⁶ Ω m² at 10° from [101], 71.7 along b and 78.5 at 10° from [10−1], with a harmonic mean of 67.2."]}, "run_times": {"this_property": ["r²SCAN single point with band energies, 11 runs (12 atoms, 180 k-points): from 15 s (bands at 88 k-points) to 83 s (bands at 1,526 k-points) on 16 vCPUs (AMD EPYC), summing to 8.8 min.", "BoltzTraP2, band interpolation and Boltzmann transport, 4 runs (12 atoms, 6 bands): from 3 s (88 irreducible k-points) to 16 s (1,630 irreducible k-points) on 4 vCPUs (AMD EPYC), summing to 26 s.", "BoltzTraP2, band interpolation and Boltzmann transport (12 atoms, 6 bands, 4,578 irreducible k-points): 58 s on 32 vCPUs (AMD EPYC).", "Together these used 2.9 vCPU-hours."]}}